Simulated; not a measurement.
{"formula": "HfVF6", "space_group": "C2/m", "property": "refractive index and optical absorption", "method": {"name": "r²SCAN+U by independent particles, moved to HSE06's gap, without excitons, local fields, phonons or spin–orbit coupling", "program": "dft", "known_error": "We have no test on magnets, and in our tests on 54 other crystals with direct gaps over 1.2 eV, it missed the refractive index measured below the gap by 3% on average."}, "notes": ["In a magnet one shift for all transitions is crude, and those within an ion's own shell, which colour many such crystals, are missing.", "The onsets share the error of HSE06's gap. In our tests on 44 magnetic insulators of 3d metals, HSE06 missed the measured gap, mostly an edge of absorption, by 0.7 eV on average, and was usually too wide.", "The remaining notes are on the crystal's structure and ground state.", "In our tests on five chlorides and bromides, the gap in r²SCAN with a U was up to 1.5 eV too narrow. We have tested no fluoride, whose gap may be several eV too narrow.", "r²SCAN+U can choose the wrong magnetic order, or give one to a crystal that really has none."], "structure": {"cell": {"a": 9.853, "b": 5.761, "c": 5.687, "beta": 125.25}, "sites": [["Hf", "2a", 0, 0, 0], ["V", "2d", 0, 0.5, 0.5], ["F", "4i", 0.2454, 0, 0.1891], ["F", "8j", 0.0281, 0.2454, 0.2737]], "relaxed_in": "r²SCAN+U (U = 1 eV on V)", "starting_structure": "a calculated one from the Alexandria database"}, "values": {"refractive_index_at_long_wavelengths": 1.48, "electronic_permittivity": 2.2, "refractive_index_at_589_nm": 1.51, "birefringence_at_long_wavelengths": 0.005, "birefringence_at_589_nm": 0.007, "abbe_number": 28, "onset_of_direct_absorption_at_1_per_μm_eV": 4.23, "onset_above_band_gap_eV": 0.23, "onset_of_direct_absorption_at_10_per_μm_eV": 4.28, "direct_absorption_at_589_nm_per_μm": 0, "efficiency_of_an_ideal_solar_cell_0.5_μm_thick_by_direct_absorption_percent": 0.0}, "ground_state": {"method": "r²SCAN+U", "program": "dft", "energy_above_hull_meV_per_atom": 0, "magnetic_order": "antiferromagnetic"}, "notes_on_the_results": {"notes": ["Every transition is moved up by 0.87 eV, which makes the least direct gap 4.11 eV, as in HSE06. The band gap in HSE06 is 4.00 eV, and without phonons nothing is absorbed between the two.", "The transition across r²SCAN+U's least direct gap is forbidden or nearly so: its Kane energy 2|p|²/m is under 0.01 eV. No transition at that point up to 3.0 eV higher has a mean Kane energy of 1 eV.", "The polarisations' onsets lie close together: their spread, from where one reaches 1 per μm to where all do, is 0.03 eV.", "Up to 11 eV, the mean ε₂, smoothed by 0.1 eV, has peaks of 3.3 at 4.4 eV and 4.9 at 10.1 eV."]}, "run_times": {"this_property": ["HSE06 single point with band energies (16 atoms, 24 k-points, bands at 4 k-points, spin-polarised): 35 s on 16 vCPUs (AMD EPYC).", "r²SCAN+U single point with independent-particle optics (16 atoms, 192 k-points, 155 bands, k·p interpolation between the k-points, spin-polarised): 1.7 min on 16 vCPUs (AMD EPYC).", "r²SCAN+U single point with independent-particle optics (16 atoms, 192 k-points, 1 k-point for the optics, 48 empty bands, spin-polarised): 79 s on 16 vCPUs (AMD EPYC).", "Together these used 58 vCPU-minutes."]}}